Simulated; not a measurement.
{"formula": "Ca2Pt3Al", "space_group": "R-3m", "property": "electric field gradients and quadrupole couplings", "method": {"name": "r²SCAN", "program": "dft", "known_error": "These runs use's own PAW data, which differ from the ground state's."}, "notes": ["The gradients are for atoms at rest. Vzz is the tensor's principal value of largest size. A coupling is the size of eQVzz/h, for the isotope's tabulated quadrupole moment Q (Stone, IAEA, INDC(NDS)-0833, 2021).", "Spin–orbit coupling is left out, which can move the gradients at and beside Pt. In our tests it moved some heavy elements' by next to nothing, and Bi's in Bi₂Se₃ by over half.", "We haven't compared a gradient at Pt with measurement, so the known error doesn't cover it."], "caution": "Some of these results are doubtful; see the notes after them.", "values": {"sites": {"Ca": {"Vzz_1e21_V_per_m2": 0.26, "asymmetry": 0.0, "isotope": "43Ca", "quadrupole_coupling_size_MHz": 0.259, "highest_NQR_line_MHz": 0.056}, "Pt": {"Vzz_1e21_V_per_m2": -26.0, "asymmetry": 0.88, "Vzz_axis": "at 45° to its shortest bond (to Al)"}, "Al": {"Vzz_1e21_V_per_m2": -2.37, "asymmetry": 0.0, "isotope": "27Al", "quadrupole_coupling_size_MHz": 8.41, "highest_NQR_line_MHz": 2.52}}}, "structure": {"cell": {"a": 5.611, "c": 12.193}, "sites": [["Ca", "6c", 0, 0, 0.3748], ["Pt", "9d", 0.5, 0, 0.5], ["Al", "3a", 0, 0, 0]], "relaxed_in": "r²SCAN", "starting_structure": "a calculated one from the Alexandria database"}, "ground_state": {"method": "r²SCAN", "program": "dft", "energy_above_hull_meV_per_atom": 0, "magnetic_order": "none"}, "notes_on_the_results": {"notes": ["By Löwdin's projections in the DFT code, Pt's d orbitals hold 9.07 electrons, and dxy + dx²−y² − (dxz + dyz)/2 − dz² is +0.11, with z along the axis of Vzz. These counts move charge from anions to cations, so they compare only between sites with like neighbours, and to about 0.03 electron. A positive imbalance makes Vzz more positive, but uneven p orbitals, which aren't counted, often outweigh it.", "The gradient at Pt is what is left of large parts that cancel.", "At Ca and Al, a coarser mesh of k-points may change the gradient by up to a quarter, or by 0.04 × 10²¹ V/m² where it is small.", "Where the asymmetry is near 1, Vzz's sign and axis say little."]}, "run_times": {"this_property": ["r²SCAN single point with electric field gradients (6 atoms, 16×16×16 k-mesh): 82 s on 4 vCPUs (Intel Xeon).", "r²SCAN single point with electric field gradients on a coarser k-mesh as a check (6 atoms, 12×12×12 k-mesh): 11 s on 4 vCPUs (Intel Xeon).", "r²SCAN single point (6 atoms, 784 k-points): 12 s on 4 vCPUs (AMD EPYC).", "Together these used 7.0 vCPU-minutes."]}}